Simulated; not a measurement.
{"formula": "C16H14N4O3S", "space_group": "P-1", "property": "band gap", "method": {"name": "HSE06, without phonons or spin–orbit coupling, but for the values that name the coupling", "program": "dft", "known_error": ""}, "notes": ["Coordinates of k are in the reciprocal axes of the conventional cell."], "caution": "The crystal's structure or ground state is in some doubt; see the notes after the results.", "values": {"band_gap_eV": 2.35, "gap_type": "direct", "valence_top_at": "zone-boundary point k = (0.5, 0, 0)", "conduction_bottom_at": "zone-boundary point k = (0.5, 0, 0)", "least_direct_gap_eV": 2.35, "band_gap_with_spin_orbit_eV": 2.35}, "structure": {"cell": {"a": 7.515, "b": 8.007, "c": 14.161, "alpha": 93.78, "beta": 105.31, "gamma": 114.81}, "sites": [["C", "2i", 0.1727, 0.0817, 0.2589], ["C", "2i", 0.161, 0.6321, 0.1852], ["C", "2i", 0.1853, 0.9138, 0.2677], ["C", "2i", 0.2077, 0.2034, 0.3429], ["C", "2i", 0.2314, 0.8683, 0.3618], ["C", "2i", 0.2536, 0.1598, 0.4378], ["C", "2i", 0.2347, 0.0043, 0.9756], ["C", "2i", 0.2642, 0.991, 0.4457], ["C", "2i", 0.2518, 0.8607, 0.9247], ["C", "2i", 0.2813, 0.1706, 0.9406], ["C", "2i", 0.2905, 0.2872, 0.5263], ["C", "2i", 0.2856, 0.509, 0.6212], ["C", "2i", 0.3174, 0.8847, 0.8408], ["C", "2i", 0.3438, 0.1974, 0.8565], ["C", "2i", 0.3491, 0.7331, 0.7908], ["C", "2i", 0.3615, 0.0532, 0.807], ["H", "2i", 0.1349, 0.5707, 0.1091], ["H", "2i", -0.1372, 0.8842, 0.8142], ["H", "2i", 0.0397, 0.5386, 0.2127], ["H", "2i", 0.2043, 0.3357, 0.3342], ["H", "2i", 0.1382, 0.4452, 0.4627], ["H", "2i", 0.1862, 0.9868, 0.0413], ["H", "2i", 0.3117, 0.6528, 0.233], ["H", "2i", 0.2478, 0.7416, 0.37], ["H", "2i", 0.2182, 0.7307, 0.9515], ["H", "2i", 0.3009, 0.9572, 0.519], ["H", "2i", 0.2836, 0.6022, 0.8164], ["H", "2i", 0.3775, 0.3273, 0.8296], ["H", "2i", 0.4865, 0.2253, 0.1957], ["H", "2i", 0.5919, 0.9273, 0.2593], ["O", "2i", 0.1527, 0.8065, 0.181], ["O", "2i", 0.2253, 0.3036, 0.0723], ["O", "2i", 0.2819, 0.46, 0.9558], ["N", "2i", 0.2273, 0.425, 0.5238], ["N", "2i", 0.2616, 0.3213, -0.0071], ["N", "2i", 0.3855, 0.2918, 0.6196], ["N", "2i", 0.3819, 0.4323, 0.6801], ["S", "2i", 0.2314, 0.6902, 0.6555]], "relaxed_in": "r²SCAN+rVV10", "starting_structure": "a measured one from the Crystallography Open Database"}, "ground_state": {"method": "r²SCAN+rVV10", "program": "dft", "energy_above_hull_meV_per_atom": 328, "band_gap_eV": 1.55, "magnetic_order": "none"}, "notes_on_the_results": {"notes": ["Spin–orbit coupling doesn't change the gap in r²SCAN on this structure, and so is taken not to change HSE06's.", "The remaining notes are on the crystal's structure and ground state.", "The crystal's relaxation moved far from the starting structure.", "Its volume ends 6% smaller and its cell's c ends 13% longer than in the measured structure from which it began. The calculation leaves out thermal and zero-point expansion."]}, "run_times": {"this_property": ["HSE06 single point with band energies (76 atoms, 12 k-points, bands at 6 k-points): 61 s on 32 vCPUs (Intel Xeon).", "r²SCAN single point, 2 runs (76 atoms): 14 s (18 k-points) and 55 s (75 k-points) on 16 vCPUs (Intel Xeon).", "r²SCAN single point with band energies, 2 runs (76 atoms, 18 k-points): 23 s (bands at 15 k-points) and 33 s (bands at 65 k-points) on 16 vCPUs (Intel Xeon).", "r²SCAN+SOC single point with band energies (76 atoms, 18 k-points, with a search for the band edges over many further k-points): 52 s on 16 vCPUs (Intel Xeon).", "Together these used 80 vCPU-minutes.", "Of these, the runs added for a study of the band edges with spin–orbit coupling (methods run: r²SCAN, r²SCAN+SOC) used 47 vCPU-minutes.", "A calculation may also rest on runs that weren't added for it."]}}